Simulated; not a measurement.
{"formula": "La2Mg3Pd2Al", "space_group": "Cm", "property": "optical response and colour of a metal", "method": {"name": "r²SCAN", "program": "dft", "known_error": "In our tests on 21 metals, its reflectance near 633 nm missed the measured one by 4 percentage points in the median, but by 19 to 28 in copper, TiN and AuAl₂, and in an earlier test by 38 in VN."}, "notes": ["The spectrum is that of independent particles, without local fields or spin–orbit coupling. The free electrons' damping isn't calculated, but taken as 0.1 eV. The transitions between bands are smeared by 0.1 eV, and their lifetimes, which would smooth peaks and dips, are left out.", "A reflectance is a flat surface's at normal incidence, and the colour is that of its mirror reflection in daylight. They and ε are means over polarisations. The film is free-standing and has that mean ε, and the sunlight is AM1.5G. The sphere is far smaller than the wavelength, and a value for a range is a mean over photon energy.", "r²SCAN misplaces the f levels of La, so the transitions from or to them are unreliable.", "The lowest plasmon is taken as the first energy at which ε₁ rises through zero with an ε₂ under 2, or under 5 if that zero is sharp. The strongest peak of energy loss can lie far higher. Over 8 eV ε₁ often grazes zero, so the plasmon can be many eV wide, and another zero could have counted. Its energy hasn't been tested against measurement."], "values": {"unscreened_plasma_energy_of_free_electrons_eV": 2.87, "least_unscreened_plasma_energy_over_polarisations_eV": 2.23, "polarisation_of_plasmon_and_onset": "in the direction in which the crystal conducts best", "lowest_plasmon_eV": 11.39, "interband_onset_eV": null, "reflectance_percent": {"450 nm": 58, "550 nm": 62, "633 nm": 61, "650 nm": 61}, "permittivity_at_633_nm": {"ε1": -5.5, "ε2": 23}, "interband_ε2": {"0.5 eV": 73, "0.75 eV": 47, "1 eV": 31, "1.25 eV": 25, "1.5 eV": 26, "2 eV": 22, "3 eV": 8.9, "5 eV": 6.7}, "plasmonic_quality_−ε1/ε2_at_633_nm": 0.24, "colour_CIELAB": {"L*": 83, "a*": -2, "b*": 3, "C*": 4}, "sunlight_absorbed_by_an_opaque_piece_percent": 39, "daylight_through_a_10_nm_film_percent": 23, "width_of_hyperbolic_range_eV": 0.0, "absorption_of_a_small_sphere_in_water_um2_per_um3": {"400 to 700 nm": 19, "700 to 1350 nm": 5.3}, "mean_interband_ε2_from_800_to_2500_nm": 37}, "structure": {"cell": {"a": 10.323, "b": 4.452, "c": 7.979, "beta": 90.68}, "sites": [["La", "2a", 0, 0, 0], ["La", "2a", 0.118, 0, 0.5148], ["Mg", "2a", 0.4022, 0, 0.3056], ["Mg", "2a", 0.404, 0, 0.6989], ["Mg", "2a", 0.7132, 0, 0.1957], ["Pd", "2a", 0.2719, 0, 0.9875], ["Pd", "2a", 0.8337, 0, 0.5163], ["Al", "2a", 0.7145, 0, 0.8103]], "relaxed_in": "r²SCAN", "starting_structure": "a calculated one from the Open Quantum Materials Database"}, "ground_state": {"method": "r²SCAN", "program": "dft", "energy_above_hull_meV_per_atom": 3, "magnetic_order": "none"}, "notes_on_the_results": {"notes": ["The free electrons' plasma energy is 2.87 eV (3.7 along b, 2.5 at 5° from c and 2.2 nearly perpendicular to the bc plane). The plasmon is given for light polarised in the direction in which the crystal conducts best. That polarisation's ε₁ first rises through zero at 3.76 eV, but with an ε₂ of 4.7 that is too damped to count as a plasmon. With such a loss a zero counts only if its width is under a fifth of its energy, and this one's width is 1.07 eV. The lowest zero that is sharp, or has little loss, is the plasmon at 11.39 eV.", "For light polarised in the direction in which the crystal conducts best, the ε₂ of the transitions between bands is already over 1 at 0.3 eV, the lowest energy that is looked at, so no onset is given. A clear window, in which it stays under 1 just above the plasmon, is looked for only where the plasmon lies under 5 eV.", "At 633 nm, depending on the polarisation, the reflectance runs from 54 to 64%, a contrast of 9 points by the unrounded values.", "The absorption of a small sphere of it in water has no strong, clear peak between 0.5 and 5 eV, but rises to 76 μm² per μm³ by 5 eV. The sphere's plasmon needs ε₁ near −3.5 and a small ε₂.", "From 0.3 eV, the lowest energy that is looked at, to 1.90 eV, ε₁ is negative for one polarisation and positive for another, and that is the widest of several such stretches. But to count as hyperbolic it has to be larger in size than ε₂ in both, and no such range is 0.05 eV wide. Within that stretch it comes nearest at 1.18 eV, where ε is −9.7 + 26i along b and 11 + 30i along a."]}, "run_times": {"this_property": ["r²SCAN single point with independent-particle optics (8 atoms, 360 k-points, 133 bands, k·p interpolation between the k-points): 3.1 min on 4 vCPUs (AMD EPYC)."]}}